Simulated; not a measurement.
{"material": "amorphous Si₁O₁.₂₂N₀.₅₂ on monolayer MoSe₂", "family": "amorphous insulators on monolayer channels", "design": {"channel": "MoSe2", "host": "Si", "guest": "Si", "share": 0.4, "nitrogen": 0.3}, "what": "band alignment of amorphous Si₁O₁.₂₂N₀.₅₂ and monolayer MoSe₂, as the mean of 16 stacks", "method": "A stack is periodic, with one perfect trigonal prismatic sheet of 12 formula units between the two faces of a film of the insulator. The film was melted and quenched alone by the learned potential PET-MAD, with every mass set to 25 u, and four hydrogens on each face, which extra anions balance (two H₂O in an oxide). Restraints kept it within 21 Å, the anions apart, and each hydrogen on an anion near its face. That potential, with D3's dispersion, laid the sheet on the film and set the stack's height. Then r²SCAN+rVV10 relaxed its atoms for up to about eight steps at Γ, and r²SCAN at one other k-point lined up the sheet and the film's middle by the potentials at their atoms. The insulator's edges are medians over 6 cells of the glass alone, which PET-MAD quenched and r²SCAN relaxed. They are from PBE0 with 1/ε∞ of exact exchange, in one snapshot of PET-MAD's zero-point and 300 K vibrations. The sheet is cut from the 2H crystal, as r²SCAN+rVV10 relaxes that. Its edges are the free sheet's in HSE06, each moved as spin–orbit coupling moves r²SCAN's. The code is our DFT code, but for the crystal, the spin–orbit shifts and the glass's ε∞, which are VASP's. The optical permittivity is from r²SCAN in VASP.", "check_against_measurements": {"summary": "This method failed its check, against 20 barriers for holes by photoemission on MoS₂ and WS₂ of one or more layers. A change of insulator was 1.31 eV off (root mean square), where 0.5 was allowed and predicting no change gives 1.28. The values were 1.0 eV off, and the worst, one each of TiO₂ and ZnO, 2.5 eV. Three changes of channel on silica were 0.95 eV off, against 0.57. Six conduction edges by internal photoemission were from 0.4 eV too low to 1.4 eV too high. These figures are from before hydrogen was tethered to the anions in the melt. The channel's gap, which the barrier for electrons subtracts, is unchecked, as are the density, the permittivity and the bonds.", "properties": {}}, "caveats": ["The barriers rest on the dipoles of the film's faces, which the potential and the assumed amount of hydrogen set, and the standard errors leave that out. The potential feels no long-range field, and nothing keeps a film unpolarised. So a stack's barriers are for the film's middle, between faces whose own can differ by 2 eV. An insulator that is grown on a sheet may meet it quite differently, and its screening of the sheet's gap isn't included.", "A stack has a gap if r²SCAN gives it over 0.3 eV at its one k-point. The others are averaged in, and the mean is unsound if they are the majority.", "By our own rule, a cell is partly crystallised if its cations' strongest Bragg peak is over half a perfect crystal's. Glassy ones have 0.15 to 0.4 of it, and some lie between.", "The hybrid's gaps of these glasses can miss those of real films by about 2 eV either way. Silica's is 9.9 eV against a measured 8.9 (Afanas'ev and Stesmans, 2000).", "The quick quench leaves defects in some films, such as molecules of water, or silicon with under four anions."], "percent_of_stacks_with_a_gap": 68.75, "channel_gap_ev": 1.799, "values": {"electron_barrier_ev": 2.348, "hole_barrier_ev": 2.429, "insulator_gap_ev": 6.575, "density_g_cm3": 2.412, "optical_permittivity": 2.592}, "standard_errors_of_sampling": {"electron_barrier_ev": 0.237, "hole_barrier_ev": 0.26, "insulator_gap_ev": 0.314, "density_g_cm3": 0.021, "optical_permittivity": 0.024}, "standard_deviation_between_stacks_ev": 0.744, "with_the_glass_edges_from": {"r2scan": {"electron_barrier_ev": 1.316, "hole_barrier_ev": 0.584}, "hse06": {"electron_barrier_ev": 1.59, "hole_barrier_ev": 1.244}, "dielectric_dependent_pbe0_at_rest": {"electron_barrier_ev": 2.412, "hole_barrier_ev": 2.412}}, "partly_crystallised_but_counted_with_the_rest": {"stacks": "0 of 16", "cells_of_the_glass": "0 of 6"}, "estimate_for_four_sheets": {"how": "No such stack was calculated. Four free sheets' edges are placed by the potentials at their outermost sheet's atoms, in the monolayer's line-up. They are from a 6×6 k-mesh, which can widen the gap by about 0.1 eV.", "electron_barrier_ev": 2.387, "hole_barrier_ev": 2.65, "channel_gap_ev": 1.539}, "definitions": "The barrier for holes is the channel's valence edge less the insulator's, and that for electrons is the insulator's conduction edge less the channel's. By our own rule, the glass's valence edge passes over one filled level for every 20 anions, which in oxides usually puts it 0.2 to 0.7 eV under the highest, and with nitrogen can put it further. Its conduction edge passes over up to as many empty levels that are spread over fewer than ten atoms.", "run_times": ["r²SCAN and HSE06 on the channel in our DFT code, 2 runs (3 to 12 atoms): 10 to 58 s each on 16 vCPUs (AMD EPYC).", "melt, quench and vibrations of the glass with PET-MAD, 6 runs (118 atoms): 2,823 to 2,901 s each on 4 vCPUs (AMD EPYC).", "r²SCAN relaxation of the glass in our DFT code, 6 runs (118 atoms): 81 to 374 s each on 16 vCPUs (AMD EPYC, Intel Xeon).", "levels of the glass in our DFT code, once with HSE06 and twice with dielectric-dependent PBE0, 6 runs (118 atoms): 159 to 203 s each on 16 vCPUs (AMD EPYC).", "melt and quench of the film with PET-MAD, 16 runs (154 atoms): 1,053 to 3,859 s each on 4 vCPUs (AMD EPYC, Intel Xeon).", "relaxation of the sheet on the film with PET-MAD and D3, 16 runs (190 atoms): 431 to 784 s each on 4 vCPUs (AMD EPYC, Intel Xeon).", "r²SCAN+rVV10 relaxation of the stack in our DFT code, 16 runs (190 atoms): 70 to 214 s each on 16 vCPUs (AMD EPYC, Intel Xeon)."]}